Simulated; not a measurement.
{"formula": "Ti2PdSi2", "space_group": "P4/mbm", "property": "Bader charges", "method": {"name": "r²SCAN, with Bader's analysis of the density", "program": "our DFT code", "known_error": "In our tests on over 100 crystals, our DFT code's and VASP's mean charges of an element differed by 0.01 e in the median, and by about 0.3 e at most, in perchlorates, where our DFT code's match a calculation with all the electrons."}, "notes": ["A Bader charge is not an oxidation state: in a salt it's usually smaller, and in an alloy it also counts how the atoms share the space.", "Our own script averages the atoms' charges, and gives any maximum of the density on a bond between two like atoms of a non-metal or metalloid to those atoms.", "Electrons between the atoms, as in an electride, count as an atom's unless the density has a maximum there."], "structure": {"cell": {"a": 6.237, "c": 3.783}, "sites": [["Ti", "4g", 0.1688, 0.6688, 0], ["Pd", "2b", 0, 0, 0.5], ["Si", "4h", 0.3683, 0.8683, 0.5]], "relaxed_in": "r²SCAN", "starting_structure": "a calculated one from the Alexandria database"}, "values": {"mean_charges_e": {"Ti": 1.37, "Pd": -1.19, "Si": -0.77}, "mean_basin_volumes_Å3": {"Ti": 10.4, "Pd": 20.0, "Si": 16.4}}, "ground_state": {"method": "r²SCAN", "program": "our DFT code", "energy_above_hull_meV_per_atom": 33, "magnetic_order": "none"}, "run_times": {"this_property": ["Our DFT code, r²SCAN single point with Bader charges (10 atoms, 576 k-points): 32 s on 4 vCPUs (AMD EPYC)."]}}